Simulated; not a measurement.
{"formula": "Cs3Ag(PO4)2", "space_group": "C2/m", "property": "refractive index and optical absorption", "method": {"name": "r²SCAN by independent particles, moved to HSE06's gap, without excitons, local fields, phonons or spin–orbit coupling", "program": "dft", "known_error": "In our tests on 54 crystals with direct gaps over 1.2 eV, it missed the refractive index measured below the gap by 3% on average, while Abbe numbers were about a quarter too high, and absorption near the edge was often only half the measured."}, "notes": ["Local fields, which are strong in a molecule or a molecular ion, would lower the index most along its bonds, and can halve the birefringence.", "The onsets share the error of HSE06's gap. In our one test on a compound with trivalent Cu, Ag or Au, the mixed-valent AgO, HSE06's gap was a few tenths of an eV narrower than the measured one, though it often overstates other metals' gaps between d levels.", "Coordinates of k are in the reciprocal axes of the conventional cell.", "The remaining notes are on the crystal's structure and ground state.", "In our tests on oxides and fluorides of Cu or Ag that is beyond divalent, the gap in r²SCAN was typically 45 to 65% narrower than HSE06's, which may itself be too wide."], "caution": "Some of these results are doubtful; see the notes after them.", "values": {"refractive_index_at_long_wavelengths": 1.94, "electronic_permittivity": 3.77, "refractive_index_at_589_nm": 2.43, "refractive_index_at_589_nm_by_polarisation": {"at 49° from a": 1.76, "at 41° from c": 1.71, "along b": 3.58}, "birefringence_at_long_wavelengths": 0.481, "birefringence_at_589_nm": 1.871, "abbe_number": null, "onset_of_direct_absorption_at_1_per_μm_eV": 1.95, "onset_above_band_gap_eV": 0.06, "onset_of_direct_absorption_at_10_per_μm_eV": 1.95, "direct_absorption_at_589_nm_per_μm": 13, "efficiency_of_an_ideal_solar_cell_0.5_μm_thick_by_direct_absorption_percent": 22.3}, "structure": {"cell": {"a": 12.771, "b": 5.206, "c": 8.399, "beta": 97.21}, "sites": [["Cs", "2a", 0, 0, 0], ["Cs", "4i", 0.2887, 0, 0.7382], ["Ag", "2c", 0, 0, 0.5], ["P", "4i", 0.4135, 0, 0.2907], ["O", "4i", 0.326, 0, 0.395], ["O", "4i", 0.3785, 0, 0.1107], ["O", "8j", 0.0113, 0.2583, 0.6783]], "relaxed_in": "r²SCAN", "starting_structure": "a guess, made by putting other elements into another crystal's structure, and relaxing or resizing it with learned potentials"}, "ground_state": {"method": "r²SCAN", "program": "dft", "energy_above_hull_meV_per_atom": 0, "magnetic_order": "none"}, "notes_on_the_results": {"notes": ["Every transition is moved up by 0.79 eV, which makes the least direct gap 1.95 eV, as in HSE06. The band gap in HSE06 is 1.89 eV, and without phonons nothing is absorbed between the two.", "The transition across r²SCAN's least direct gap, at a point near k = (0.02, 0.5, 0.48), is weak: its Kane energy 2|p|²/m is 0.22 eV, as a mean over polarisations. No transition at that point up to 3.0 eV higher has a mean Kane energy of 1 eV. But absorption is strong just above that gap, so the transition across the least direct gap doesn't describe the edge.", "Some polarisation reaches 1 per μm at 1.95 eV, but from 5.42 to 5.82 eV none does, and only at 6.06 eV do they all. The first polarisation lies at 31° from c and the last along b, 90° apart. In between, the strongest absorption falls back to 0.03 per μm, at 5.49 eV.", "Up to 9 eV, the mean ε₂, smoothed by 0.1 eV, has peaks of 4.5 at 2.3 eV, 2.4 at 3.8 eV and 0.29 at 6.1 eV.", "Light of 589 nm lies above the direct gap, so the index there is the real part of a complex one, which we haven't tested and which can change fast with the wavelength. The mean index doesn't rise from 656 nm to 486, where it is 2.71 and 1.48, so it has no Abbe number.", "Sunlight (AM1.5G) offers 17.1 mA/cm² above the band gap of 1.89 eV, of which a film 500 nm thick on a mirror, with no reflection at its front, absorbs 15.2 by direct transitions. With only the radiative loss of a perfect absorber with that gap, a film's efficiency would be 22.3%.", "A weaker band lies below the main absorption, and the onset at 1 per μm may be either's.", "In hindsight, the test on AgO probably shows no error of HSE06's."]}, "run_times": {"this_property": ["HSE06 single point with band energies (14 atoms, 64 k-points, bands at 4 k-points): 21 s on 16 vCPUs (AMD EPYC).", "r²SCAN single point with independent-particle optics (14 atoms, 72 k-points, 36-point k-mesh for the optics, 106 bands, k·p interpolation between the k-points): 79 s on 4 vCPUs (Intel Xeon).", "r²SCAN single point with independent-particle optics (14 atoms, 72 k-points, 1 k-point for the optics, 20 empty bands): 29 s on 4 vCPUs (Intel Xeon).", "Together these used 13 vCPU-minutes."]}}